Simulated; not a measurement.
{"formula": "MgZr4", "space_group": "I4/m", "property": "magnetic moments under pressure", "method": {"name": "r²SCAN, from cells of slightly less and more volume with the shape and atoms relaxed, at 0 K", "program": "dft", "known_error": "In our tests of r²SCAN on three strongly magnetic metals, the net moment's fall with pressure was within 12% of the measured one in two of them, but three times too small in YFe₂, and in 29 crystals whose d ln m/d ln V was 1 or more, another meta-GGA found no magnetic order in half, and typically differed by a factor of two in the rest."}, "caution": "Some of these results are doubtful; see the notes after them.", "structure": {"cell": {"a": 7.227, "c": 4.385}, "sites": [["Mg", "2a", 0, 0, 0], ["Zr", "8h", 0.1891, 0.3875, 0]], "relaxed_in": "r²SCAN", "starting_structure": "a calculated one from the Alexandria database"}, "values": {"log_moment_slope_with_log_volume": null, "hydrostatic_bulk_modulus_GPa": 80.0}, "ground_state": {"method": "r²SCAN", "program": "dft", "energy_above_hull_meV_per_atom": 66, "magnetic_order": "ferromagnetic", "kind_of_order_is_decided_in_this_method": false}, "notes_on_the_results": {"notes": ["With 2% less and more volume (steps of 0.02 in ln V), and the shape and atoms relaxed, in the same magnetic order, the pressure changes by +1.66 and −1.54 GPa, which is a bulk modulus of 80.0 GPa. Each 1% of volume changes a by 0.35% and c by 0.30%.", "The integral of the spin density's size, which is 0.08 μB per atom, changes by −0.37% when squeezed and by −2.98% when stretched. Those make no single slope, as where the spin state changes. The squeezed side alone gives a d ln m/d ln V of 0.18 and the stretched side −1.49, and neither counts as a result.", "The remaining notes are on the crystal's structure and ground state.", "The magnetic order is undecided, since the lowest states are too close to rank with confidence. DFT often gives a metal weak moments that the real one lacks, so this one's may not be real."]}, "run_times": {"this_property": ["r²SCAN relaxation in a fixed cell, 7 runs (5 atoms, 768 k-points, spin-polarised): from 13 s to 25 s (both of those: 3 steps) on 16 vCPUs, summing to 2.3 min."]}}